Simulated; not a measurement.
{"material": "amorphous In₆₄W₂₀Zn₁₆ oxide", "family": "amorphous oxide semiconductors", "design": {"base": "In", "second": "Zn", "second_percent": 16, "third": "W", "third_percent": 20, "fourth": null, "fourth_percent": 0}, "nominal_atomic_percent": {"In": 23.53, "O": 63.24, "W": 7.35, "Zn": 5.88}, "method": "One cell of this glass, which learned potentials quenched from the melt and DFT then relaxed. One cell's values scatter about the glass's. Springs kept the hot anions from pairing. So fast a quench leaves more disorder than a real glass has, and the composition may really crystallise or unmix. VASP then calculated the cells in r²SCAN+rVV10 at one k-point, without spin. A cell counts as relaxed if no force is over 0.15 eV/Å. A learned potential proposes how the ions follow a strain or a field, and directions in which it slides are pinned. That can leave one cell's modulus a fifth too high. The moduli are Voigt's averages, an upper bound. Neighbours are counted within 1.32 times the cation's usual distance to its three nearest anions, and their means are over the cations. The mean bond length averages each kind of bond's median. The formation energy is from the elements' crystals and molecules, whose runs had their own cutoff and k-meshes, with no correction. The electrons' responses are plain r²SCAN's. The spectrum is of independent electrons on a finer mesh, with the empty bands raised by HSE06's shift. Tauc's line is fitted where α is 30,000 to 200,000 per cm, and no gap is given where it ends well below the cells' lowest transitions. The index is at 633 nm, from ε∞ in a finite field, with that spectrum's dispersion.", "check_against_measurements": {"summary": "Against measurements on dense films and bulk glasses of oxides and oxynitrides, this method's mean error, and its root-mean-square error in a change, were: density 1% low and 5% (45 cases); Young's modulus 18% low and 21% (29 cases); index 1% high and 3% (34 cases); dielectric constant κ 3% low and 37% (76 cases); Tauc gap 13% low and 23% (31 cases, and 1 with no value). Over amorphous materials of all sorts, they were 1% high and 2% for 50 bond lengths, and 1% high and 13% for 53 coordination numbers. No formation energy or thermal conductivity was compared.", "properties": {"density": {"bar": "met", "least_change_taken_as_resolved": "12%"}, "Young's modulus": {"bar": "missed, with an error in a change of 21% (23% among films), against a bar of 11% and 64% for predicting no change", "least_change_taken_as_resolved": "26%"}, "refractive index": {"bar": "missed, with an error in a change of 4.1% among films, against a bar of 3.5% and 19% for predicting no change", "least_change_taken_as_resolved": "7%"}, "dielectric constant κ": {"bar": "missed, with an error in a change of 37% (45% among films), against a bar of 15% and 90% for predicting no change", "least_change_taken_as_resolved": "57%"}, "mean bond length": {"bar": "missed, with an error in a change of 2.7% among films, against a bar of 2% and 22% for predicting no change", "least_change_taken_as_resolved": "4%"}, "mean coordination number": {"bar": "missed, with an error in a change of 13% (15% among films), against a bar of 10% and 69% for predicting no change", "least_change_taken_as_resolved": "17%"}}}, "atoms_in_the_cell": {"In": 24, "O": 66, "W": 8, "Zn": 6}, "density_g_per_cm3": 6.68, "youngs_modulus_gpa": 91.157, "mean_coordination": 5.316, "mean_bond_length_angstrom": 2.083, "formation_energy_ev_per_atom": -1.888, "bulk_modulus_gpa": 79.984, "shear_modulus_gpa": 34.792, "failures": [], "structure_from_the_learned_potential": {"cubic_cell_side_angstrom": 11.235, "positions_angstrom": {"In": [[3.326, 4.401, 2.616], [6.136, 0.453, 9.677], [10.369, 3.892, 8.054], [8.931, 7.784, 2.688], [7.716, 6.268, 9.092], [2.723, 1.247, 4.302], [5.927, 1.838, 3.481], [5.597, 3.397, 9.237], [0.466, 8.21, 0.464], [11.078, 8.415, 8.937], [0.64, 3.557, 5.229], [8.419, 9.456, 7.577], [8.257, 1.293, 7.421], [8.219, 9.564, 10.76], [0.542, 5.996, 2.482], [1.815, 4.865, 10.699], [0.428, 0.023, 10.968], [8.361, 10.346, 4.677], [3.537, 7.636, 1.69], [7.136, 4.239, 6.218], [3.064, 10.248, 9.356], [5.128, 0.513, 6.606], [0.286, 2.424, 2.121], [6.201, 10.08, 1.858]], "O": [[5.97, 5.904, 5.268], [2.807, 0.164, 11.223], [10.421, 6.753, 4.115], [8.773, 8.097, 9.18], [4.95, 0.872, 1.792], [0.333, 4.392, 0.875], [8.934, 3.679, 0.521], [2.447, 5.926, 1.425], [5.007, 3.702, 6.21], [9.302, 8.509, 5.829], [6.91, 5.439, 11.053], [4.699, 0.308, 4.617], [3.324, 3.444, 0.594], [10.523, 10.13, 7.826], [6.812, 8.05, 7.038], [4.717, 10.792, 8.391], [2.033, 10.477, 4.355], [0.158, 0.076, 1.803], [4.573, 8.473, 5.408], [4.09, 6.204, 7.321], [6.244, 1.803, 7.841], [8.495, 6.059, 6.498], [7.205, 2.342, 10.249], [5.855, 7.389, 9.293], [5.072, 5.921, 1.995], [10.885, 1.918, 11.194], [1.316, 9.549, 10.091], [3.745, 8.1, 10.874], [10.833, 5.004, 6.166], [7.318, 0.111, 3.11], [4.049, 2.866, 3.747], [4.728, 1.851, 10.476], [6.19, 10.19, 11.037], [7.201, 8.387, 4.177], [6.63, 4.781, 8.192], [0.657, 6.788, 10.202], [7.184, 2.685, 4.82], [1.427, 8.25, 2.277], [11.226, 7.301, 7.182], [2.982, 1.472, 6.572], [8.603, 0.583, 0.458], [9.511, 5.24, 9.364], [9.473, 0.616, 5.723], [8.93, 3.169, 6.63], [0.73, 1.794, 4.275], [0.413, 2.23, 7.019], [9.514, 2.123, 9.043], [7.661, 8.636, 1.328], [4.548, 9.107, 2.585], [7.142, 10.763, 6.359], [10.272, 9.551, 10.963], [2.307, 4.094, 6.465], [3.147, 8.354, 8.324], [6.35, 3.443, 1.934], [9.601, 2.143, 2.866], [1.098, 3.721, 8.981], [2.313, 1.682, 2.046], [1.231, 4.285, 3.37], [3.614, 3.138, 8.613], [8.001, 10.939, 8.998], [3.612, 5.544, 9.847], [3.431, 5.699, 4.433], [9.782, 9.687, 3.258], [1.82, 0.888, 8.975], [10.237, 6.838, 1.304], [7.882, 5.854, 2.622]], "W": [[2.146, 2.358, 7.994], [6.139, 7.684, 5.463], [6.645, 5.143, 1.56], [10.047, 6.792, 5.939], [4.103, 7.204, 9.324], [8.967, 2.166, 10.843], [3.648, 1.577, 0.764], [3.824, 5.003, 6.043]], "Zn": [[3.745, 9.749, 4.204], [9.425, 0.267, 2.251], [0.645, 9.997, 3.15], [10.092, 5.305, 11.186], [11.086, 0.358, 6.761], [9.069, 2.27, 4.654]]}}, "structure_relaxed_by_dft": {"cubic_cell_side_angstrom": 11.215, "positions_angstrom": {"In": [[3.222, 4.436, 2.702], [6.052, 0.725, 9.604], [10.422, 3.948, 8.101], [8.785, 7.781, 2.592], [7.767, 6.276, 8.608], [2.628, 1.175, 4.352], [5.885, 1.692, 3.536], [5.372, 3.808, 9.784], [0.473, 8.571, 0.466], [0.055, 8.696, 8.762], [0.627, 3.506, 5.298], [8.483, 9.39, 7.453], [8.675, 1.19, 7.6], [8.272, 9.571, 10.558], [0.476, 6.119, 2.441], [1.807, 4.976, 10.724], [0.621, 0.179, 10.671], [8.321, 10.257, 4.515], [3.524, 7.548, 1.758], [6.923, 3.535, 6.557], [3.647, 9.993, 9.935], [5.261, 0.104, 6.607], [0.19, 2.794, 1.951], [6.11, 10.12, 1.675]], "O": [[5.597, 6.238, 5.329], [2.844, 0.255, 0.096], [10.352, 6.709, 4.045], [8.839, 8.072, 9.052], [4.779, 0.644, 1.952], [0.143, 4.631, 0.819], [8.785, 3.589, 0.699], [2.407, 5.884, 1.451], [4.906, 3.751, 5.813], [9.318, 8.503, 5.722], [6.543, 5.088, 11.083], [4.611, 0.343, 4.696], [2.951, 3.42, 0.75], [10.512, 10.412, 7.595], [6.842, 7.787, 7.175], [4.503, 11.163, 8.469], [2.008, 10.372, 4.373], [0.298, 10.543, 1.397], [4.587, 8.812, 5.627], [4.056, 6.11, 7.543], [6.541, 1.591, 7.461], [8.629, 6.068, 6.572], [7.205, 2.397, 10.115], [6.017, 7.253, 9.513], [5.037, 5.697, 2.18], [10.786, 1.828, 0.166], [1.587, 9.601, 9.974], [3.781, 7.961, 10.924], [10.954, 5.087, 6.181], [7.185, 0.039, 3.083], [3.912, 2.614, 3.286], [4.759, 2.062, 10.881], [5.709, 10.262, 10.831], [7.19, 8.257, 4.062], [6.496, 4.663, 8.228], [0.663, 6.944, 10.237], [7.195, 2.764, 4.665], [1.471, 8.122, 2.33], [0.098, 7.462, 7.098], [2.804, 1.506, 6.558], [8.451, 0.503, 0.452], [9.373, 5.189, 9.37], [9.24, 0.548, 5.653], [8.997, 3.113, 6.687], [0.614, 1.548, 4.687], [0.397, 2.399, 7.156], [9.647, 2.159, 9.203], [7.646, 8.784, 1.128], [4.637, 8.966, 2.609], [6.921, 10.052, 6.088], [10.336, 9.761, 10.419], [2.364, 4.149, 6.448], [3.594, 8.433, 8.408], [6.359, 3.221, 2.035], [9.793, 1.865, 2.837], [1.217, 3.935, 8.986], [1.926, 1.522, 2.118], [1.06, 4.228, 3.365], [3.801, 3.093, 8.565], [7.833, 10.844, 8.893], [3.794, 5.415, 10.059], [3.187, 5.763, 4.447], [9.789, 9.632, 3.168], [1.762, 1.16, 9.152], [10.22, 7.146, 1.216], [7.917, 5.816, 2.442]], "W": [[2.211, 2.444, 8.019], [6.132, 7.926, 5.538], [6.593, 4.921, 1.643], [10.122, 6.797, 5.902], [4.286, 7.065, 9.321], [8.877, 2.156, 10.925], [3.507, 1.623, 1.067], [3.836, 5.136, 6.018]], "Zn": [[3.756, 9.732, 4.117], [9.735, 0.089, 2.007], [0.674, 9.81, 3.179], [10.211, 5.868, 10.906], [11.21, 0.452, 6.226], [8.987, 2.165, 4.516]]}}, "run_times": ["melt and quench on the learned potential PET-MAD-S 1.6 (with VASP's single points, to correct its pressure), 6 runs (100 to 104 atoms): 2,595 to 4,394 s each on 16 vCPUs (AMD EPYC, Intel Xeon).", "r²SCAN+rVV10 relaxation in VASP, 6 runs (100 to 104 atoms): 2,232 to 17,007 s each on 16 vCPUs (AMD EPYC, Intel Xeon).", "r²SCAN response to a field in VASP, 4 runs (100 to 104 atoms): 1,543 to 3,040 s each on 16 vCPUs (AMD EPYC, Intel Xeon).", "r²SCAN+rVV10 force constants in VASP, 4 runs (100 to 104 atoms): 1,638 to 2,622 s each on 16 vCPUs (AMD EPYC).", "r²SCAN+rVV10 elastic constants in VASP, 6 runs (100 to 104 atoms): 2,929 to 3,429 s each on 16 vCPUs (AMD EPYC, Intel Xeon).", "HSE06 levels in VASP, 4 runs (100 to 104 atoms): 342 to 502 s each on 16 vCPUs (AMD EPYC, Intel Xeon).", "r²SCAN optical spectrum in VASP, 4 runs (100 to 104 atoms): 1,151 to 3,970 s each on 16 vCPUs (AMD EPYC, Intel Xeon)."]}